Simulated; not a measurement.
{"formula": "Pb2O3", "space_group": "P2_1/c", "property": "point defect", "of": {"defect": "interstitial H"}, "method": {"name": "HSE06 supercell at one k-point, with the atoms held where r²SCAN left them after a search in PBEsol, and corrected for its size", "program": "VASP 6.6.1, with our DFT code for the band gap and the permittivities, and pydefect 0.10.1 for the correction", "known_error": "This sort of defect wasn't checked systematically, but donors' levels deeper than 0.1 eV were 0.3 eV from measured ones on average, and anion vacancies' 0.5 eV."}, "notes": ["Charges from +1 to −1 were calculated, in a supercell of 60 atoms whose images lie 9.5 Å apart. There, at one mean-value k-point, away from Γ, VASP relaxed 13 defect structures with PBEsol, and then, with r²SCAN, the best at each charge that the defect held. A relaxation stops, often at its first step in the second functional, once it is predicted to gain under 4 meV more in the first or 8 meV in the second, and that gain is counted. One that runs out of steps may have up to 50 meV left. The size correction (after Kumagai and Oba) uses a static permittivity of 21 to 34 by axis.", "Only its likeliest places were calculated, so a lower one may have been missed. Only the nearest neighbours are listed, so longer bonds may be left out.", "The remaining notes are on the crystal's structure and ground state.", "The gap in r²SCAN is typically 20 to 30% too narrow, by our tests."], "caution": "Some of these results are doubtful; see the notes after them.", "structure": {"cell": {"a": 7.601, "b": 5.673, "c": 7.879, "beta": 113.02}, "sites": [["Pb", "4e", 0.0871, 0.2457, 0.1165], ["Pb", "4e", 0.3876, 0.7423, 0.8499], ["O", "4e", 0.0629, 0.0697, 0.3584], ["O", "4e", 0.1907, 0.5899, 0.551], ["O", "4e", 0.3677, 0.1272, 0.7621]], "relaxed_in": "r²SCAN", "starting_structure": "a calculated one from the Materials Project"}, "values": {"host_band_gap_eV": 2.0, "stable_charges": null, "transition_levels": [{"charges": "+1/-1", "above_valence_band_eV": null, "below_conduction_band_eV": null}]}, "ground_state": {"method": "r²SCAN", "program": "our DFT code", "energy_above_hull_meV_per_atom": 9, "magnetic_order": "none"}, "notes_on_the_results": {"notes": ["VASP then ran HSE06 on four of the defect's structures and on the perfect cell, with the atoms held. Those are the states that were stable in r²SCAN or might become so, and the hybrid hasn't tested any other charge. The valence-band top is the perfect cell's highest level, moved by r²SCAN's step from its k-point to the true top, and the gap of 2.0 eV is HSE06's by our DFT code. These values leave out spin–orbit coupling, which narrows the ground state's gap by 0.02 eV.", "As the Fermi level rises through the gap, the defect's charge seems to go from +1 to −1. (+1/−1) isn't settled: at a charge of 0, the study in r²SCAN, with self-interaction taken out, traps its electron, and the hybrid binds it less than that study does, and by under 0.6 eV if at all, on a structure from that study. Whatever that state's energy, the charges +1 and −1 cross 1.64 eV above the valence-band top and 0.35 eV below the conduction-band bottom, so the donor level is at least that deep. The charge of −1 may not be stable at all, since the state at a charge of 0 may lie lower.", "Counting from the valence-band top, the study from r²SCAN's energies, in the same gap, has (+1/−1) at 1.60 eV.", "At a charge of +1, it has 1 O at 1.00 Å. At a charge of −1, it has 1 O at 1.02 Å, and one O atom has moved 0.7 Å towards it.", "These further numbers aren't settled. A state at a charge of 0 isn't counted, since a carrier is bound less than in r²SCAN with its self-interaction taken out. If it is counted, then by HSE06's own states, at +1, 0 and −1, the metastable (+1/0) lies 0.05 eV below the conduction-band bottom.", "The remaining notes are on the crystal's structure and ground state.", "Learned potentials relaxed some other structures of this formula and put them higher, and DFT didn't calculate them, so one may still be lower."]}, "run_times": {"this_property": ["Our DFT code, r²SCAN single point (20 atoms, 36 k-points): 13 s on 4 vCPUs (AMD EPYC).", "Our DFT code, HSE06 single point with band energies (20 atoms, 75 k-points, bands at 2 k-points): 4.9 min on 16 vCPUs (AMD EPYC).", "Our DFT code, r²SCAN single point with band energies (20 atoms, 75 k-points, bands at 4 k-points): 28 s on 4 vCPUs (AMD EPYC).", "Our DFT code, r²SCAN DFPT Γ-point phonons, permittivity and Born charges with their ground state (20 atoms, 60 k-points, further k-points of its own for the field's response): 88 s on 16 vCPUs (AMD EPYC).", "pydefect, finite-size charge corrections, 22 runs: 2 to 4 s each on 4 vCPUs (AMD EPYC), summing to 66 s.", "Its runs, timed or not, include those on the perfect crystal, and the semilocal search for the defect's structures."]}}